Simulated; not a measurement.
{"formula": "Na2SrPuSe4", "space_group": "P2/m", "property": "band gap", "method": {"name": "HSE06, without phonons or spin–orbit coupling", "program": "dft", "known_error": "We have no test on such magnets, and in our tests on four magnetic dioxides of actinides HSE06 missed the measured gap by 0.3 eV on average."}, "notes": ["Whether the gap is direct is judged in the zone of the magnetic cell, which is twice as large as the crystal's primitive cell and folds its bands.", "HSE06 with spin–orbit coupling isn't set up here for magnets.", "Spin–orbit coupling, which is left out, splits a partly filled f shell, and may change this gap markedly.", "The remaining notes are on the crystal's structure and ground state.", "A partly filled 5f shell has several states in r²SCAN, and a calculation can end in one that is up to 0.1 eV per atom above the lowest, with another gap and another ranking of the magnetic orders.", "r²SCAN puts the filled 5f levels of plutonium too high and the empty ones too low, so the real gap may be much wider than r²SCAN's.", "r²SCAN+rVV10 can choose the wrong magnetic order, or give one to a crystal that really has none."], "caution": "The crystal's structure or ground state is in some doubt; see the notes after the results.", "structure": {"cell": {"a": 7.235, "b": 4.269, "c": 7.41, "beta": 109.55}, "sites": [["Na", "1a", 0, 0, 0], ["Na", "1f", 0, 0.5, 0.5], ["Sr", "1e", 0.5, 0.5, 0], ["Pu", "1g", 0.5, 0, 0.5], ["Se", "2m", 0.2607, 0, 0.7287], ["Se", "2n", 0.2661, 0.5, 0.2741]], "relaxed_in": "r²SCAN+rVV10", "starting_structure": "a calculated one from the Alexandria database"}, "values": {"band_gap_eV": 1.09, "gap_type": "indirect", "least_direct_gap_eV": 1.34, "band_gap_with_spin_orbit_eV": null}, "ground_state": {"method": "r²SCAN+rVV10", "program": "dft", "energy_above_hull_meV_per_atom": 33, "band_gap_eV": 0.54, "band_gap_with_spin_orbit_eV": 0.39, "magnetic_order": "antiferromagnetic"}, "notes_on_the_results": {"notes": ["The remaining notes are on the crystal's structure and ground state.", "The ground state's moments on plutonium are the spins alone, without the orbital moments that spin–orbit coupling brings. The real moments on plutonium, and their order, may be quite different, or they may vanish.", "A run with spin–orbit coupling can settle in several states, so it was started both afresh and from the saved density of a run without the coupling. The start from the density gives the values with the coupling, since it ended 116 meV per Pu atom below the fresh start, which had a gap of 0.22 eV. These starts can't rule out a still lower state. Each run that read the density was on the DFT code, and its time includes a repeat of the run that saved it."]}, "run_times": {"this_property": ["HSE06 single point with band energies, 2 runs (16 atoms, 18 k-points, bands at 8 k-points, spin-polarised): 16 to 19 min each on 16 vCPUs (Intel Xeon).", "PBEsol+U single point, 2 runs (16 atoms, 6 k-points, spin-polarised): 26 s to 4.1 min each on 4 vCPUs (Intel Xeon).", "PBEsol+U search for the lowest filling of the orbitals (16 atoms, 6 k-points, spin-polarised, light settings): 4.5 min on 4 vCPUs (Intel Xeon).", "Together these used 9.9 vCPU-hours."]}}